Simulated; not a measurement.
{"formula": "RaAlH5", "space_group": "Pna2_1", "property": "refractive index and optical absorption", "method": {"name": "r²SCAN by independent particles, moved to HSE06's gap, without excitons, local fields, phonons or spin–orbit coupling", "program": "dft", "known_error": "In our tests on 54 crystals with direct gaps over 1.2 eV, it missed the refractive index measured below the gap by 3% on average, while Abbe numbers were about a quarter too high, and absorption near the edge was often only half the measured."}, "notes": ["The onsets share the error of HSE06's gap. In our tests on 150 semiconductors to which it gave 1 to 4 eV, HSE06 missed the measured gap by 0.3 eV on average, and was up to about 1 eV too narrow in ionic ones.", "Coordinates of k are in the reciprocal axes of the conventional cell.", "The remaining notes are on the crystal's structure and ground state.", "Rough estimates, from structures that learned potentials relaxed, put some other structures of this formula higher, and DFT didn't calculate them.", "Nearly all the compounds of Ra from which the hull is built are copies of like elements' compounds, so a missing competing phase is likelier than usual.", "The gap in r²SCAN is typically 20 to 30% too narrow, by our tests."], "values": {"refractive_index_at_long_wavelengths": 2.01, "electronic_permittivity": 4.04, "refractive_index_at_589_nm": 2.07, "refractive_index_at_589_nm_by_polarisation": {"along a": 2.07, "along b": 2.07, "along c": 2.08}, "birefringence_at_long_wavelengths": 0.018, "birefringence_at_589_nm": 0.019, "abbe_number": 22, "onset_of_direct_absorption_at_1_per_μm_eV": 4.08, "onset_above_band_gap_eV": 0.32, "onset_of_direct_absorption_at_10_per_μm_eV": 4.73, "direct_absorption_at_589_nm_per_μm": 0, "efficiency_of_an_ideal_solar_cell_0.5_μm_thick_by_direct_absorption_percent": 0.0}, "structure": {"cell": {"a": 9.403, "b": 7.2, "c": 5.186}, "sites": [["Ra", "4a", 0.1871, 0.1516, 0], ["Al", "4a", 0.0405, 0.6534, 0.0193], ["H", "4a", 0.0067, 0.5407, 0.3247], ["H", "4a", 0.0777, 0.7901, 0.7564], ["H", "4a", 0.0834, 0.8329, 0.2277], ["H", "4a", 0.1364, 0.3023, 0.5156], ["H", "4a", 0.2027, 0.5472, 0.0279]], "relaxed_in": "r²SCAN", "starting_structure": "a guess, made by putting other elements into another crystal's structure, with its cell estimated from like compounds, by learned potentials and a fit to DFT's volumes"}, "ground_state": {"method": "r²SCAN", "program": "dft", "energy_above_hull_meV_per_atom": 0, "magnetic_order": "none"}, "notes_on_the_results": {"notes": ["Every transition is moved up by 0.46 eV, which makes the least direct gap 4.00 eV, as in HSE06. The band gap in HSE06 is 3.76 eV, and without phonons nothing is absorbed between the two.", "The transition across r²SCAN's least direct gap, at a point near k = (0, 0.08, 0.42), is weak: its Kane energy 2|p|²/m is 0.45 eV, as a mean over polarisations (0.00 along a, 1.3 along b and 0.03 along c). The first transition at that point whose mean Kane energy is 1 eV or more lies 0.89 eV higher.", "Some polarisation reaches 1 per μm at 4.00 eV, and at 4.35 eV all of them do, a spread of 0.35 eV. By axis, it is first reached at 4.27 eV along a, 4.00 eV along b and 4.35 eV along c.", "Up to 11 eV, the mean ε₂, smoothed by 0.1 eV, has a peak of 6.9 at 7.7 eV."]}, "run_times": {"this_property": ["HSE06 single point with band energies (28 atoms, 18 k-points, bands at 7 k-points): 46 s on 16 vCPUs (Intel Xeon).", "r²SCAN single point with independent-particle optics, 2 runs (28 atoms, 48 k-points): 51 s (1 k-point for the optics, 67 empty bands) and 12 min (99 empty bands, k·p interpolation between the k-points) on 4 vCPUs (Intel Xeon).", "Together these used 62 vCPU-minutes."]}}